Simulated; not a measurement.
{"formula": "Cs3Mo2O8H", "space_group": "C2/m", "property": "relaxed structure and formation energy", "method": {"name": "r²SCAN", "program": "dft", "known_error": "On oxides and halides in our tests, it missed measured formation enthalpies by 0.07 eV per atom and volumes by 1% on average. Its competing phases and elements may have used any of our builds. Put on one zero, their energies agreed within 0.13 meV per atom in nine of ten, but about one magnetic run in fifty ended in another state."}, "notes": ["A learned potential took the relaxation's first steps, and DFT finished it. No distortion of lower symmetry was looked for, except any that an order of spins or orbitals brings, so the crystal may be unstable against one.", "The hull is built from a list of measured and predicted phases of these elements, in the same method. Most of those were relaxed by a learned potential and then loosely by DFT, which in a few left the potential's cell as it was.", "In our tests the cohesive energies of 22 transition metals missed by 0.4 eV per atom on average, and a compound carries its elements' errors in proportion.", "A label such as Cs1 counts that element's sites, in the structure's order.", "The formation energy is relative to bcc Cs, bcc Mo, O₂ molecules and H₂ molecules.", "Our list of phases has no other structure of this formula, so none was compared.", "In a wide-gap oxide of Ti, V, Nb, Ta, Mo or W, the gap in r²SCAN is typically 0 to 15% below the measured edge of absorption, by our tests."], "values": {"formation_energy_eV_per_atom": -2.13, "energy_above_hull_meV_per_atom": 11, "cohesive_energy_eV_per_atom": 4.87, "band_gap_eV": 4.73, "gap_is_direct": false, "least_direct_gap_eV": 4.79, "density_g_per_cm3": 4.14, "volume_Å3_per_atom": 20.62, "magnetic_order": "none", "dimensions_of_bonding": 3, "is_polar": false, "nearest_neighbours_Å": {"O–H": 1.21, "Mo–O": 1.75, "Cs–O": 3.06}, "neighbours": {"Cs1 and Cs2": "10 O at 3.06 to 3.49 Å", "Mo": "4 O (3 at 1.75 and 1 at 1.84 Å) [MoO₄ tetrahedron]", "O1 and O3": "1 Mo at 1.75 Å and 4 Cs at 3.06 to 3.49 Å", "O2": "1 H at 1.21 Å, 1 Mo at 1.84 Å and 3 Cs (1 at 3.31 and 2 at 3.42 Å)", "H": "2 O at 1.21 Å (180° apart)"}, "shortest_distances_of_other_pairs_Å": {"Cs–Mo": 3.89}, "lowest_mixture_of_other_formulas": [{"formula": "Cs2MoO4", "space_group": "Pnma", "share_of_atoms": 0.5, "formation_energy_eV_per_atom": -2.291, "structure_is_from": "the Materials Project"}, {"formula": "Cs2Mo2O7", "space_group": "P2_1/c", "share_of_atoms": 0.393, "formation_energy_eV_per_atom": -2.251}, {"formula": "H2O", "space_group": "Cmc2_1", "share_of_atoms": 0.107, "formation_energy_eV_per_atom": -1.045, "structure_is_from": "the Materials Project"}], "energy_above_that_mixture_meV_per_atom": 11}, "structure": {"cell": {"a": 11.28, "b": 6.407, "c": 8.739, "beta": 113.89}, "sites": [["Cs", "2a", 0, 0, 0], ["Cs", "4i", 0.1995, 0, 0.6067], ["Mo", "4i", 0.4247, 0, 0.2322], ["O", "4i", 0.2799, 0, 0.261], ["O", "4i", 0.3957, 0, 0.0093], ["O", "8j", 0.0155, 0.276, 0.321], ["H", "2b", 0, 0.5, 0]], "relaxed_in": "r²SCAN", "before_relaxation": {"source": "a calculated one from the Open Quantum Materials Database", "space_group": "C2/m", "cell": {"a": 11.089, "b": 6.373, "c": 8.581, "beta": 113.14}, "sites": [["Cs", "2a", 0, 0, 0], ["Cs", "4i", 0.2007, 0, 0.6083], ["Mo", "4i", 0.4229, 0, 0.2327], ["O", "4i", 0.2766, 0, 0.2697], ["O", "4i", 0.3911, 0, 0.0032], ["O", "8j", 0.0168, 0.2726, 0.3208], ["H", "2b", 0, 0.5, 0]]}}, "notes_on_the_results": {"notes": ["No moments survive from a start with parallel spins.", "The band gap is indirect, from Γ to the zone-boundary point k = (1, 0, −0.5). The least direct gap lies at Γ. Here k is in the reciprocal axes of the conventional cell."]}, "run_times": {"relaxation_and_ground_state": ["The learned potential PET-MAD, first guess at the structure, which DFT may not use (14 atoms): 12 s on 4 vCPUs (AMD EPYC).", "r²SCAN single point (14 atoms, 30 k-points, spin-polarised): 15 s on 4 vCPUs (Intel Xeon).", "r²SCAN single point (14 atoms, 144 k-points): 13 s on 16 vCPUs (Intel Xeon).", "r²SCAN relaxation (14 atoms, 30 k-points, 8 steps): 23 s on 4 vCPUs (Intel Xeon).", "r²SCAN single point with band energies (14 atoms, 30 k-points, bands at 86 k-points): 16 s on 16 vCPUs (Intel Xeon).", "r²SCAN single point with band energies (14 atoms, 30 k-points, bands at 35 k-points): 20 s on 4 vCPUs (Intel Xeon).", "Together these used 12 vCPU-minutes."]}}